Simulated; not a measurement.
{"formula": "TiMn2Pt9", "space_group": "P4/mmm", "property": "Bader charges", "method": {"name": "r²SCAN, with Bader's analysis of the density", "program": "our DFT code", "known_error": "In our tests on over 100 crystals, our DFT code's and VASP's mean charges of an element differed by 0.01 e in the median, and by about 0.3 e at most, in perchlorates, where our DFT code's match a calculation with all the electrons."}, "notes": ["Sites are numbered by element in the order of the structure's list, and are given only where an element's atoms differ by 0.05 e or more.", "A Bader charge is not an oxidation state: in a salt it's usually smaller, and in an alloy it also counts how the atoms share the space.", "Our own script averages the atoms' charges, and gives any maximum of the density on a bond between two like atoms of a non-metal or metalloid to those atoms.", "Electrons between the atoms, as in an electride, count as an atom's unless the density has a maximum there.", "The values leave out spin–orbit coupling.", "The remaining notes are on the crystal's structure and ground state.", "r²SCAN can give a metal moments that are too large, or that the real one lacks, and can choose the wrong order."], "values": {"mean_charges_e": {"Ti": 1.7, "Mn": 1.12, "Pt": -0.44}, "charges_of_unlike_sites_e": {"Pt1": -0.5, "Pt2": -0.39, "Pt3": -0.4, "Pt4": -0.46}, "mean_basin_volumes_Å3": {"Ti": 8.6, "Mn": 9.7, "Pt": 16.9}}, "structure": {"cell": {"a": 3.915, "c": 11.737}, "sites": [["Ti", "1a", 0, 0, 0], ["Mn", "2g", 0, 0, 0.3358], ["Pt", "1c", 0.5, 0.5, 0], ["Pt", "2e", 0, 0.5, 0.5], ["Pt", "2h", 0.5, 0.5, 0.3321], ["Pt", "4i", 0, 0.5, 0.164]], "relaxed_in": "r²SCAN", "starting_structure": "a calculated one from the Alexandria database"}, "ground_state": {"method": "r²SCAN", "program": "our DFT code", "energy_above_hull_meV_per_atom": 5, "magnetic_order": "ferromagnetic"}, "run_times": {"this_property": ["Our DFT code, r²SCAN single point with Bader charges (12 atoms, 648 k-points, spin-polarised): 44 s on 16 vCPUs (AMD EPYC)."]}}